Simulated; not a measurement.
{"material": "amorphous La₀.₉Ti₀.₁O₁.₅₅ on monolayer WSe₂", "family": "amorphous insulators on monolayer channels", "design": {"channel": "WSe2", "host": "La", "guest": "Ti", "share": 0.1, "nitrogen": 0}, "what": "one cell of amorphous La₀.₉Ti₀.₁O₁.₅₅", "formula": "La32Ti4O56", "method": "Quenched from the melt with the learned potential PET-MAD, which also gave the vibrations, and relaxed with its cell in r²SCAN (our DFT code). The gap with vibrations is from one snapshot, so its difference from the gap at rest is noisy. A gap is at Γ. It passes over one filled level for every 20 anions, and up to as many empty ones that are spread over fewer than ten atoms. The optical permittivity is from r²SCAN in VASP.", "check_against_measurements": {"summary": "This method failed its check, against 20 barriers for holes by photoemission on MoS₂ and WS₂ of one or more layers. A change of insulator was 1.31 eV off (root mean square), where 0.5 was allowed and predicting no change gives 1.28. The values were 1.0 eV off, and the worst, one each of TiO₂ and ZnO, 2.5 eV. Three changes of channel on silica were 0.95 eV off, against 0.57. Six conduction edges by internal photoemission were from 0.4 eV too low to 1.4 eV too high. These figures are from before hydrogen was tethered to the anions in the melt. The channel's gap, which the barrier for electrons subtracts, is unchecked, as are the density, the permittivity and the bonds.", "properties": {}}, "caveats": ["By our own rule, a cell is partly crystallised if its cations' strongest Bragg peak is over half a perfect crystal's. Glassy ones have 0.15 to 0.4 of it, and some lie between.", "The hybrid's gaps of these glasses can miss those of real films by about 2 eV either way. Silica's is 9.9 eV against a measured 8.9 (Afanas'ev and Stesmans, 2000)."], "quench_ps": 13.8, "partly_crystallised": false, "density_g_cm3": 5.855, "optical_permittivity_zz": 4.187, "gap_ev": {"r2scan": 3.55, "hse06": 4.595, "dielectric_dependent_pbe0": 5.246, "dielectric_dependent_pbe0_with_vibrations": 5.286}, "cations": {"La": {"anions_around": 6.531, "median_bond_angstrom": 2.46}, "Ti": {"anions_around": 4.5, "median_bond_angstrom": 1.849}}, "largest_force_left_ev_angstrom": 0.052, "structure_from_learned_potential": {"lattice_angstrom": [[11.648, 0.0, 0.0], [0.0, 11.648, 0.0], [0.0, 0.0, 11.648]], "sites_fractional": [["La", 0.3237, 0.8312, 0.4005], ["Ti", 0.8588, 0.555, 0.8089], ["La", 0.3603, 0.3815, 0.7772], ["La", 0.0735, 0.9443, 0.1484], ["O", 0.4745, 0.2973, 0.6059], ["La", 0.1298, 0.6307, 0.2719], ["La", 0.8525, 0.5151, 0.391], ["La", 0.629, 0.445, 0.6187], ["O", 0.1886, 0.9471, 0.9736], ["La", 0.3798, 0.4807, 0.4246], ["O", 0.355, 0.1763, 0.8334], ["O", 0.6779, 0.8466, 0.9145], ["La", 0.3425, 0.6701, 0.6996], ["Ti", 0.2165, 0.8816, 0.8315], ["O", 0.3467, 0.643, 0.3161], ["O", 0.4971, 0.5311, 0.7384], ["O", 0.4772, 0.6683, 0.0707], ["La", 0.6318, 0.3351, 0.2631], ["O", 0.8494, 0.2482, 0.1818], ["O", 0.5718, 0.5622, 0.4698], ["La", 0.5768, 0.6517, 0.8857], ["O", 0.7538, 0.0292, 0.7338], ["La", 0.0884, 0.0805, 0.4801], ["O", 0.7241, 0.7702, 0.1821], ["O", 0.6146, 0.1824, 0.3977], ["Ti", 0.8436, 0.9655, 0.605], ["Ti", 0.8916, 0.1471, 0.0688], ["O", 0.8806, 0.4094, 0.8588], ["La", 0.113, 0.5402, 0.8946], ["La", 0.5558, 0.9937, 0.3816], ["O", 0.0335, 0.5894, 0.4556], ["La", 0.5664, 0.6642, 0.2701], ["O", 0.2778, 0.2946, 0.1162], ["La", 0.3393, 0.1309, 0.6184], ["O", 0.159, 0.353, 0.8463], ["O", 0.0458, 0.1636, 0.0607], ["La", 0.6575, 0.9461, 0.099], ["La", 0.8401, 0.1733, 0.3676], ["O", 0.1416, 0.7509, 0.7853], ["La", 0.6619, 0.7416, 0.5702], ["O", 0.5303, 0.7706, 0.7183], ["O", 0.8732, 0.9872, 0.067], ["O", 0.9189, 0.6657, 0.9105], ["O", 0.9738, 0.913, 0.5175], ["O", 0.6007, 0.2235, 0.1014], ["O", 0.2221, 0.8368, 0.2217], ["O", 0.3602, 0.8271, 0.8562], ["O", 0.7293, 0.9442, 0.5046], ["O", 0.9889, 0.0308, 0.3059], ["O", 0.7183, 0.5217, 0.2368], ["La", 0.4215, 0.1874, 0.0311], ["La", 0.3622, 0.4871, 0.084], ["O", 0.9856, 0.0517, 0.815], ["La", 0.8535, 0.8588, 0.3279], ["O", 0.8525, 0.8233, 0.6839], ["O", 0.1538, 0.2219, 0.6177], ["O", 0.511, 0.0288, 0.6119], ["O", 0.9827, 0.7674, 0.196], ["O", 0.2731, 0.4891, 0.6081], ["O", 0.1986, 0.4364, 0.3547], ["O", 0.2846, 0.0309, 0.4497], ["La", 0.6447, 0.1694, 0.5969], ["O", 0.7262, 0.0073, 0.2774], ["O", 0.7343, 0.5917, 0.7176], ["O", 0.7205, 0.5437, 0.958], ["O", 0.9684, 0.5064, 0.226], ["O", 0.0254, 0.267, 0.3933], ["O", 0.2229, 0.9954, 0.7297], ["O", 0.6946, 0.2893, 0.7503], ["O", 0.1666, 0.531, 0.096], ["O", 0.3042, 0.5601, 0.8749], ["La", 0.1044, 0.4065, 0.5386], ["La", 0.5365, 0.9477, 0.8019], ["O", 0.8824, 0.1243, 0.5691], ["O", 0.4774, 0.446, 0.2487], ["O", 0.8019, 0.7005, 0.434], ["La", 0.8697, 0.8914, 0.87], ["O", 0.8118, 0.1865, 0.9441], ["La", 0.886, 0.2139, 0.7606], ["La", 0.0321, 0.728, 0.6008], ["La", 0.8444, 0.6237, 0.1058], ["La", 0.3668, 0.8386, 0.074], ["O", 0.4844, 0.9916, 0.9944], ["O", 0.4912, 0.8941, 0.2186], ["O", 0.2298, 0.7493, 0.5475], ["O", 0.7617, 0.3515, 0.4682], ["La", 0.1544, 0.1557, 0.8711], ["O", 0.4754, 0.373, 0.9519], ["O", 0.5264, 0.8014, 0.4351], ["La", 0.097, 0.3367, 0.2058], ["La", 0.6824, 0.346, 0.9475], ["O", 0.984, 0.552, 0.7074]]}, "structure_after_r2scan": {"lattice_angstrom": [[11.9, 0.009, 0.002], [0.009, 11.339, -0.259], [0.002, -0.259, 11.634]], "sites_fractional": [["La", 0.3311, 0.8161, 0.4058], ["Ti", 0.8476, 0.5771, 0.813], ["La", 0.3791, 0.3715, 0.7799], ["La", 0.0535, 0.9313, 0.1427], ["O", 0.4904, 0.2822, 0.6273], ["La", 0.1185, 0.6349, 0.2754], ["La", 0.8423, 0.5221, 0.3784], ["La", 0.6355, 0.4527, 0.6069], ["O", 0.1845, 0.9338, 0.9871], ["La", 0.373, 0.4587, 0.4021], ["O", 0.3727, 0.1674, 0.8436], ["O", 0.6527, 0.8762, 0.8998], ["La", 0.333, 0.6544, 0.6937], ["Ti", 0.2162, 0.8621, 0.8462], ["O", 0.361, 0.6272, 0.2913], ["O", 0.4965, 0.5283, 0.7304], ["O", 0.4743, 0.6682, 0.0671], ["La", 0.6262, 0.3313, 0.2681], ["O", 0.8466, 0.2556, 0.1991], ["O", 0.5668, 0.4968, 0.4184], ["La", 0.5651, 0.6637, 0.8808], ["O", 0.793, 0.0579, 0.7298], ["La", 0.1081, 0.074, 0.4498], ["O", 0.7214, 0.7707, 0.1726], ["O", 0.6264, 0.1945, 0.4216], ["Ti", 0.88, 0.9846, 0.6023], ["Ti", 0.8821, 0.1515, 0.0804], ["O", 0.9002, 0.4538, 0.9072], ["La", 0.0996, 0.5216, 0.8884], ["La", 0.551, 0.0049, 0.395], ["O", 0.0137, 0.5919, 0.4533], ["La", 0.5781, 0.6712, 0.2749], ["O", 0.2424, 0.2908, 0.0603], ["La", 0.3502, 0.1233, 0.6206], ["O", 0.1076, 0.3193, 0.8186], ["O", 0.0355, 0.1502, 0.0808], ["La", 0.642, 0.9555, 0.1017], ["La", 0.8423, 0.1764, 0.3843], ["O", 0.1453, 0.7305, 0.7843], ["La", 0.6637, 0.7879, 0.5961], ["O", 0.5039, 0.7726, 0.7114], ["O", 0.8545, 0.9898, 0.07], ["O", 0.9009, 0.7027, 0.9002], ["O", 0.0002, 0.9113, 0.5176], ["O", 0.6176, 0.2036, 0.0951], ["O", 0.2063, 0.8442, 0.2409], ["O", 0.3507, 0.7989, 0.8834], ["O", 0.7592, 0.9755, 0.5062], ["O", 0.9744, 0.0209, 0.3038], ["O", 0.7093, 0.5099, 0.2055], ["La", 0.4284, 0.2064, 0.0502], ["La", 0.3526, 0.5002, 0.0821], ["O", 0.0078, 0.0598, 0.8266], ["La", 0.8369, 0.86, 0.3261], ["O", 0.8641, 0.8389, 0.677], ["O", 0.191, 0.2183, 0.568], ["O", 0.5305, 0.0183, 0.6263], ["O", 0.9687, 0.7587, 0.2006], ["O", 0.279, 0.4727, 0.5945], ["O", 0.1877, 0.4418, 0.3415], ["O", 0.3254, 0.0219, 0.4456], ["La", 0.659, 0.1669, 0.6254], ["O", 0.7135, 0.0114, 0.2815], ["O", 0.729, 0.6147, 0.7072], ["O", 0.7151, 0.5612, 0.935], ["O", 0.9639, 0.5037, 0.217], ["O", 0.0378, 0.2577, 0.3783], ["O", 0.2639, 0.9682, 0.748], ["O", 0.7214, 0.3243, 0.7528], ["O", 0.1627, 0.552, 0.0898], ["O", 0.2927, 0.5331, 0.8713], ["La", 0.105, 0.3973, 0.526], ["La", 0.4791, 0.9547, 0.8192], ["O", 0.9344, 0.1388, 0.5708], ["O", 0.4399, 0.3605, 0.2238], ["O", 0.7531, 0.7021, 0.4257], ["La", 0.852, 0.9219, 0.866], ["O", 0.8318, 0.2045, 0.948], ["La", 0.9236, 0.2404, 0.7707], ["La", 0.032, 0.7259, 0.6083], ["La", 0.8438, 0.6198, 0.0922], ["La", 0.3564, 0.8351, 0.0969], ["O", 0.4556, 0.996, 0.0211], ["O", 0.4907, 0.8865, 0.2339], ["O", 0.2271, 0.7281, 0.5376], ["O", 0.7927, 0.364, 0.4792], ["La", 0.1685, 0.1511, 0.909], ["O", 0.4886, 0.3811, 0.9565], ["O", 0.5293, 0.8004, 0.4475], ["La", 0.0819, 0.3363, 0.1961], ["La", 0.6914, 0.3572, 0.953], ["O", 0.9703, 0.5484, 0.7126]]}, "run_times": ["r²SCAN and HSE06 on the channel in our DFT code, 2 runs (3 to 12 atoms): 24 to 45 s each on 16 vCPUs (AMD EPYC, Intel Xeon).", "melt, quench and vibrations of the glass with PET-MAD, 6 runs (92 atoms): 1,781 to 1,910 s each on 4 vCPUs (AMD EPYC).", "r²SCAN relaxation of the glass in our DFT code, 6 runs (92 atoms): 167 to 620 s each on 16 vCPUs (AMD EPYC).", "levels of the glass in our DFT code, once with HSE06 and twice with dielectric-dependent PBE0, 6 runs (92 atoms): 241 to 458 s each on 16 vCPUs (AMD EPYC, Intel Xeon).", "melt and quench of the film with PET-MAD, 16 runs (119 atoms): 1,855 to 2,255 s each on 4 vCPUs (AMD EPYC).", "relaxation of the sheet on the film with PET-MAD and D3, 16 runs (155 atoms): 254 to 680 s each on 4 vCPUs (AMD EPYC).", "r²SCAN+rVV10 relaxation of the stack in our DFT code, 15 runs (155 atoms): 105 to 240 s each on 16 vCPUs (AMD EPYC, Intel Xeon).", "r²SCAN+rVV10 relaxation of the stack in our DFT code, with no result as it stopped with an error, 2 runs: 330 to 452 s each on 16 vCPUs (AMD EPYC)."]}